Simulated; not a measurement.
{"material": "HfO2 with La on 6.25% of the cation sites and Nb on 6.25% of the cation sites, as a (001) film at 0% biaxial strain", "wanted": "its permittivity, stiffness and piezoelectric constants", "series": ["Fluorite oxides with 2 La on cation sites and 2 Nb on cation sites, in a cell of 32 formula units, as a (001) film at 0% strain: the host changes", "HfO2 with 2 X on cation sites and 2 Nb on cation sites, in a cell of 32 formula units, as a (001) film at 0% strain: the element X changes", "HfO2 with 2 La on cation sites and 2 Nb on cation sites, in a cell of 32 formula units, as a (001) film: the strain changes"], "method": "Plane-wave PAW DFT in our DFT code, at 0 K, in a neutral periodic cell of 32 formula units, Hf28La2Nb2O64, with a smooth cutoff centred at 570 eV (510 in HSE06). Structures were searched with the learned potential PET-MAD, and relaxed on the forces of r²SCAN+rVV10. The cations are in one fixed quasi-random arrangement. The search for the tetragonal phase leans against forms in which Hf and Zr lose their eighth bond, so such a form can lie lower. The film is a bulk cell with no surfaces, whose plane is held at this strain from the same composition's stress-free polar phase (positive is tensile). It can stretch and shear out of that plane. The other phases are clamped to that plane, each in the lowest of the orientations that fit it best. One that wasn't found may last in an orientation that fits less well. Values in r²SCAN, PBEsol and LDA are each relaxed again in that functional, on its own lattice. Gaps are between the last filled and the first empty level on four k-points that include Γ, after a search for lower electronic states, and HSE06's are on the r²SCAN+rVV10 structures. Optical permittivities and Born charges are by perturbation theory, on k-points that our DFT code refines. The ions' harmonic response, the stiffness and the Berry phases are by finite differences on the k-point (¼, ¼, ¼).", "definitions": "Permittivities are relative and at fixed strain, stiffnesses are at fixed field, and piezoelectric constants are the proper ones. All are those of one domain, with no part from moving walls, hopping defects or a change of phase. Axes 1, 2 and 3 are x, y and z, which lie along or near each cell's a, b and c. In the polar phase a is the long axis, and c points along the polarisation as counted from the fluorite structure. The tetragonal phase has a cell like the fluorite's, and its fourfold axis is that of its largest shift, which is usually a. d33f is along the normal of the film, with the plane across it clamped. A mean is a third of the trace. Stiffnesses are the slopes of the stress in the strained state, and C13 is that of σ3. The effective polar frequency is that at which one vibration with all the Born charges' strength would give the ions' part of the permittivity. The shifts are means along axis 3, for a field or a strain along it, and linearity is tested only there. Coordinations are Hoppe's effective ones.", "known_errors": ["Mean errors of r²SCAN+rVV10 against measurements at room temperature, with marks that were set beforehand: monoclinic and polar fluorites' static permittivity, 17% on 4 values (mark 25%); bulk yttria-stabilised zirconia's static permittivity, 21% on 4 values (mark 20%) and 44% on 1 change with doping, which misses; doped tetragonal and cubic films' static permittivity, 41% on 6 values (mark 25%), which misses; yttria-stabilised zirconia's optical permittivity, 9% on 1 value (mark 10%).", "For HfO2 and its alloys alone, the sizes were off by these amounts: static permittivity −31 to +145% (8 values).", "For ZrO2 and its alloys alone, the sizes were off by these amounts: static permittivity −11 to +27% (6 values); optical permittivity +9% (1 value).", "Laboratories differ by up to about half on these permittivities. Stiffnesses, piezoelectric constants, strained films and uncompensated vacancies weren't checked against measurements.", "Against denser k-meshes, in one or two doped cells, the semilocal permittivities, stiffnesses and e33 moved by 0.2% at most, and the shears' e by under 2%, but the one k-point splits tetragonal HfO2's two equal principal values by up to 6%.", "In 16 polar cells VASP, along our DFT code's patterns of shifts, differed on average by 2.9% in the ions' part of ε33, 3.7% in e33 and 0.6% in C33.", "In 3 doped hafnias, the standard deviation between two or three quasi-random arrangements was 0 to 2% in the monoclinic phase's mean static permittivity, 1 to 5% in the polar one's, 18 to 39% in the tetragonal one's and 7 to 43% in e33.", "In 5 doped zirconias, the standard deviation between two or three quasi-random arrangements was 0 to 1% in the monoclinic phase's mean static permittivity, 1 to 10% in the polar one's, 2 to 7% in the tetragonal one's and 3 to 32% in e33."], "doubts": ["Some of these results are doubtful; see the notes after them."], "phases": {"polar orthorhombic (Pca2₁)": {"mean_static_permittivity": {"r²SCAN+rVV10": 23.5, "r²SCAN": 24.4, "PBEsol": 24.9, "LDA": 23.4}, "static_permittivity_normal_to_the_film": {"r²SCAN+rVV10": 24.1, "r²SCAN": 25.1, "PBEsol": 25.1, "LDA": 23.4}, "static_permittivity_11_22_33": {"r²SCAN+rVV10": [20.6, 25.7, 24.1], "r²SCAN": [21.1, 27.0, 25.1], "PBEsol": [21.9, 27.8, 25.1], "LDA": [20.8, 26.1, 23.4]}, "mean_optical_permittivity": {"r²SCAN+rVV10": 4.84, "r²SCAN": 4.81, "PBEsol": 5.27, "LDA": 5.29}, "e33_C_per_m2": {"r²SCAN+rVV10": -1.6, "r²SCAN": -1.5, "PBEsol": -1.51, "LDA": -1.65}, "e31_C_per_m2": {"r²SCAN+rVV10": -1.94, "r²SCAN": -2.33, "PBEsol": -1.85, "LDA": -1.48}, "e32_C_per_m2": {"r²SCAN+rVV10": -1.51, "r²SCAN": -1.55, "PBEsol": -1.44, "LDA": -1.35}, "e15_C_per_m2": {"r²SCAN+rVV10": -0.28, "r²SCAN": -0.36, "PBEsol": -0.26, "LDA": -0.17}, "e24_C_per_m2": {"r²SCAN+rVV10": 0.7, "r²SCAN": 0.67, "PBEsol": 0.74, "LDA": 0.77}, "d33f_pm_per_V": {"r²SCAN+rVV10": -4.33, "r²SCAN": -4.0, "PBEsol": -4.22, "LDA": -4.46}, "C11_C22_C33_GPa": {"r²SCAN+rVV10": [365, 398, 379], "r²SCAN": [332, 393, 382], "PBEsol": [351, 381, 366], "LDA": [393, 403, 379]}, "C23_C13_C12_GPa": {"r²SCAN+rVV10": [134, 110, 146], "r²SCAN": [132, 99, 131], "PBEsol": [132, 111, 142], "LDA": [142, 129, 164]}, "C44_C55_C66_GPa": {"r²SCAN+rVV10": [92, 88, 127], "r²SCAN": [89, 80, 121], "PBEsol": [85, 81, 120], "LDA": [90, 91, 131]}, "gap_eV": {"r²SCAN+rVV10": 3.48, "r²SCAN": 3.49, "PBEsol": 3.08, "LDA": 3.09, "HSE06": 4.59}, "lattice_constants_A": {"r²SCAN+rVV10": [5.257, 5.058, 5.081], "r²SCAN": [5.276, 5.07, 5.097], "PBEsol": [5.252, 5.056, 5.078], "LDA": [5.203, 5.017, 5.034]}, "what_explains_them_in_r²SCAN+rVV10": {"angles_deg": [89.5, 89.7, 90.0], "volume_per_cation_site_A3": 33.78, "density_g_per_cm3": 9.963, "by_element": {"La": {"coordination": 6.8, "bond_A": 2.368, "bader_charge_e": 2.15, "mean_born_charge_e": 4.34, "shift_against_O_pm_per_MV_per_cm": 1.0, "shift_against_O_pm_per_percent_of_strain": -2.24}, "Hf": {"coordination": 6.7, "bond_A": 2.133, "bader_charge_e": 2.73, "mean_born_charge_e": 5.24, "shift_against_O_pm_per_MV_per_cm": 0.78, "shift_against_O_pm_per_percent_of_strain": -1.1}, "Nb": {"coordination": 6.4, "bond_A": 2.043, "bader_charge_e": 2.87, "mean_born_charge_e": 6.17, "shift_against_O_pm_per_MV_per_cm": 0.82, "shift_against_O_pm_per_percent_of_strain": -1.14}, "O": {"coordination": 3.3, "bond_A": 2.131, "bader_charge_e": -1.35, "mean_born_charge_e": -2.62}}, "mean_stress_in_the_plane_GPa": 0.0, "anions'_mean_polar_shift_A": 0.279, "effective_polar_frequency_per_cm": 293, "ions'_part_of_the_permittivity_33": {"linear": 19.3, "between fields of ±1 MV/cm": 19.3}, "with_the_ions_clamped": {"e33_C_per_m2": 0.63, "C33_GPa": 442}, "ions'_part_of_e33_C_per_m2": {"linear": -2.23, "between strains of ±0.5%": -2.23}}}, "tetragonal (P4₂/nmc)": {"orientation": "It has its fourfold axis in the film's plane.", "mean_static_permittivity": {"r²SCAN+rVV10": 65.9, "PBEsol": 48.7, "LDA": 63.4}, "static_permittivity_normal_to_the_film": {"r²SCAN+rVV10": 94.2, "PBEsol": 65.4, "LDA": 70.2}, "static_permittivity's_principal_values": {"r²SCAN+rVV10": [19.9, 54.2, 123.8], "PBEsol": [21.0, 55.3, 69.8], "LDA": [21.0, 70.2, 99.1]}, "mean_optical_permittivity": {"r²SCAN+rVV10": 4.81, "PBEsol": 5.22, "LDA": 5.27}, "gap_eV": {"r²SCAN+rVV10": 3.63, "PBEsol": 3.25, "LDA": 3.2, "HSE06": 4.75}, "lattice_constants_A": {"r²SCAN+rVV10": [5.257, 5.058, 5.097], "PBEsol": [5.252, 5.056, 5.095], "LDA": [5.203, 5.017, 5.046]}, "share_of_Hf_and_Zr_with_eight_bonds_of_those_that_vacancies_allow": {"r²SCAN+rVV10": 0.64, "PBEsol": 0.54, "LDA": 0.82}, "no_value": {"r²SCAN": "It relaxed to a structure nearer to the monoclinic phase. It ended 0.12 Å rms from the pure monoclinic phase, with 0 atoms over 0.7 Å from its sites, and 7% of the way to the polar phase."}, "what_explains_them_in_r²SCAN+rVV10": {"angles_deg": [90.2, 89.1, 90.0], "volume_per_cation_site_A3": 33.88, "density_g_per_cm3": 9.933, "by_element": {"La": {"coordination": 7.7, "bond_A": 2.411, "bader_charge_e": 2.16, "mean_born_charge_e": 4.26, "shift_against_O_pm_per_MV_per_cm": 3.6}, "Hf": {"coordination": 6.5, "bond_A": 2.13, "bader_charge_e": 2.74, "mean_born_charge_e": 5.28, "shift_against_O_pm_per_MV_per_cm": 4.21}, "Nb": {"coordination": 4.6, "bond_A": 1.933, "bader_charge_e": 2.85, "mean_born_charge_e": 6.08, "shift_against_O_pm_per_MV_per_cm": 3.02}, "O": {"coordination": 3.1, "bond_A": 2.123, "bader_charge_e": -1.35, "mean_born_charge_e": -2.63}}, "mean_stress_in_the_plane_GPa": -0.4, "anions'_mean_tetragonal_shift_along_a_b_c_A": [0.29, 0.02, 0.1], "effective_polar_frequency_per_cm": 161, "ions'_part_of_the_permittivity_33": {"linear": 89.3, "between fields of ±1 MV/cm": 94.8}}}, "monoclinic (P2₁/c)": {"orientation": "It has its long axis (when stress-free) along the film's normal and its twofold axis in the film's plane.", "mean_static_permittivity": {"r²SCAN+rVV10": 19.2, "r²SCAN": 19.9, "PBEsol": 20.2, "LDA": 19.1}, "static_permittivity_normal_to_the_film": {"r²SCAN+rVV10": 15.9, "r²SCAN": 16.4, "PBEsol": 16.6, "LDA": 15.7}, "static_permittivity's_principal_values": {"r²SCAN+rVV10": [15.5, 20.7, 21.5], "r²SCAN": [16.0, 21.4, 22.1], "PBEsol": [16.3, 21.7, 22.7], "LDA": [15.4, 20.4, 21.5]}, "mean_optical_permittivity": {"r²SCAN+rVV10": 4.73, "r²SCAN": 4.69, "PBEsol": 5.11, "LDA": 5.15}, "gap_eV": {"r²SCAN+rVV10": 3.47, "r²SCAN": 3.45, "PBEsol": 3.04, "LDA": 3.06, "HSE06": 4.56}, "lattice_constants_A": {"r²SCAN+rVV10": [5.257, 5.058, 5.265], "r²SCAN": [5.276, 5.07, 5.304], "PBEsol": [5.252, 5.056, 5.284], "LDA": [5.203, 5.017, 5.226]}, "what_explains_them_in_r²SCAN+rVV10": {"angles_deg": [98.3, 89.9, 90.0], "volume_per_cation_site_A3": 34.63, "density_g_per_cm3": 9.718, "by_element": {"La": {"coordination": 6.7, "bond_A": 2.346, "bader_charge_e": 2.14, "mean_born_charge_e": 4.33, "shift_against_O_pm_per_MV_per_cm": 0.52}, "Hf": {"coordination": 6.7, "bond_A": 2.128, "bader_charge_e": 2.72, "mean_born_charge_e": 5.18, "shift_against_O_pm_per_MV_per_cm": 0.45}, "Nb": {"coordination": 6.4, "bond_A": 2.042, "bader_charge_e": 2.87, "mean_born_charge_e": 6.19, "shift_against_O_pm_per_MV_per_cm": 0.47}, "O": {"coordination": 3.3, "bond_A": 2.127, "bader_charge_e": -1.35, "mean_born_charge_e": -2.59}}, "mean_stress_in_the_plane_GPa": -0.8, "effective_polar_frequency_per_cm": 330, "ions'_part_of_the_permittivity_33": {"linear": 11.4, "between fields of ±1 MV/cm": 11.4}}}}, "r²SCAN+rVV10_structure_of_the_polar_phase": {"cell_A": [[10.514, 0.0, 0.0], [0.0, 10.117, 0.0], [0.047, 0.09, 10.162]], "fractional_positions": {"La": "0.9934 0.9991 0.9969; 0.4930 0.5008 0.4988", "Hf": "0.9834 0.9916 0.4990; 0.0146 0.7544 0.7467; 0.0145 0.7566 0.2507; 0.9852 0.4907 0.0002; 0.9829 0.4915 0.5001; 0.0174 0.2599 0.7449; 0.0181 0.2615 0.2553; 0.7638 0.9905 0.7500; 0.7655 0.9892 0.2509; 0.7362 0.7595 0.0037; 0.7344 0.7638 0.5035; 0.7663 0.4905 0.2468; 0.7290 0.2589 0.0014; 0.7358 0.2525 0.4970; 0.4822 0.9911 0.9995; 0.4847 0.9914 0.5031; 0.5131 0.7619 0.7537; 0.5169 0.7618 0.2470; 0.4841 0.4926 0.9998; 0.5142 0.2563 0.7506; 0.2647 0.9887 0.7491; 0.2640 0.9896 0.2493; 0.2337 0.7520 0.9966; 0.2294 0.7600 0.4984; 0.2647 0.4881 0.7510; 0.2649 0.4920 0.2488; 0.2346 0.2609 0.0027; 0.2350 0.2575 0.5009", "Nb": "0.7663 0.4902 0.7531; 0.5141 0.2550 0.2505", "O": "0.8609 0.8443 0.8661; 0.8809 0.8553 0.6233; 0.8676 0.8562 0.3764; 0.8711 0.8429 0.1322; 0.9303 0.5805 0.8125; 0.8094 0.5861 0.5785; 0.9288 0.5896 0.3215; 0.8149 0.5858 0.0673; 0.8587 0.3577 0.8723; 0.8863 0.3561 0.6242; 0.8647 0.3571 0.3759; 0.8844 0.3564 0.1251; 0.9223 0.0969 0.7962; 0.8128 0.0860 0.5619; 0.9311 0.0921 0.3193; 0.8027 0.0971 0.0794; 0.6164 0.8869 0.8773; 0.6312 0.9088 0.6261; 0.6168 0.8923 0.3764; 0.6313 0.8972 0.1248; 0.6865 0.6445 0.8189; 0.5721 0.6851 0.5817; 0.6762 0.6499 0.3314; 0.5687 0.6605 0.0685; 0.6157 0.3960 0.8723; 0.6511 0.3827 0.6351; 0.6196 0.3761 0.3596; 0.6304 0.3934 0.1225; 0.6744 0.1527 0.8305; 0.5627 0.1645 0.5682; 0.6752 0.1537 0.3189; 0.5565 0.1642 0.0778; 0.3669 0.8556 0.8771; 0.3829 0.8575 0.6281; 0.3661 0.8598 0.3760; 0.3873 0.8558 0.1240; 0.4337 0.5906 0.8186; 0.3033 0.5990 0.5809; 0.4244 0.5970 0.2969; 0.3144 0.5837 0.0620; 0.3685 0.3560 0.8781; 0.3730 0.3435 0.6320; 0.3658 0.3448 0.3648; 0.3871 0.3521 0.1267; 0.4297 0.0889 0.8197; 0.3157 0.0862 0.5666; 0.4369 0.0955 0.3150; 0.3132 0.0869 0.0688; 0.1267 0.8787 0.8625; 0.1306 0.8942 0.6211; 0.1129 0.8948 0.3729; 0.1455 0.8783 0.1319; 0.1747 0.6472 0.8245; 0.0576 0.6627 0.5666; 0.1788 0.6565 0.3238; 0.0607 0.6606 0.0680; 0.1143 0.3877 0.8763; 0.1319 0.3962 0.6249; 0.1174 0.3944 0.3779; 0.1343 0.4058 0.1253; 0.1757 0.1506 0.8297; 0.0676 0.1607 0.5689; 0.1835 0.1561 0.3238; 0.0748 0.1800 0.0851"}}, "notes_on_the_results": {"doubts": ["In r²SCAN+rVV10 and PBEsol the tetragonal cell has distorted with the cell's own period, and only 54 to 64% of the Hf and Zr that could have eight bonds keep them. That can halve its permittivity. The other methods are in a less distorted form."]}, "run_times": ["one phase's search with PET-MAD, and its r²SCAN+rVV10 relaxations in our DFT code, 6 runs (96 atoms): 222 to 1,379 s each on 8 vCPUs (AMD EPYC).", "one phase's r²SCAN+rVV10 relaxations in our DFT code as a clamped film, with starts and steps from PET-MAD, 3 runs (96 atoms): 223 to 528 s each on 8 vCPUs (AMD EPYC, Intel Xeon).", "r²SCAN+rVV10 relaxations and responses to fields and strains, for 3 phases, in our DFT code (96 atoms): 4,754 s on 16 vCPUs (AMD EPYC).", "the phases relaxed again in r²SCAN, in our DFT code, with steps from PET-MAD (96 atoms): 435 s on 8 vCPUs (AMD EPYC).", "r²SCAN relaxations and responses to fields and strains, for 2 phases, in our DFT code (96 atoms): 1,789 s on 16 vCPUs (AMD EPYC).", "the phases relaxed again in PBEsol, in our DFT code, with steps from PET-MAD (96 atoms): 363 s on 8 vCPUs (AMD EPYC).", "PBEsol relaxations and responses to fields and strains, for 3 phases, in our DFT code (96 atoms): 2,508 s on 16 vCPUs (Intel Xeon).", "the phases relaxed again in LDA, in our DFT code, with steps from PET-MAD (96 atoms): 585 s on 8 vCPUs (Intel Xeon).", "LDA relaxations and responses to fields and strains, for 3 phases, in our DFT code (96 atoms): 2,870 s on 16 vCPUs (Intel Xeon).", "HSE06 single points in our DFT code, with a search for lower electronic states (96 atoms): 32 s on one H100."]}